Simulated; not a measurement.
{"conductor": "TiSi2 (C54)", "space_group": "Fddd", "boundary": "(113) twin boundary", "disorientation_deg": 69, "guest": "Zn in place of Ti", "series": ["The resistance that guests add to the (113) twin boundary of TiSi2 (C54)", "The resistance that Zn adds to conductors' grain boundaries"], "method": "Landauer transmission at zero bias between two semi-infinite perfect crystals, from plane-wave PAW DFT in our DFT code, in r²SCAN, PBEsol and LAK (the meta-GGA of Lebeda, Aschebrock and Kümmel), all on one structure. The junction's potential comes from a slab of 128 atoms, with about 15 Å or more of each crystal, k-points that span 38 Å or more, a Gaussian smearing of 0.1 eV and no search for lower electronic states. Each crystal's potential comes from a bulk run of its own. The plane waves fade out smoothly around 360 eV in r²SCAN, 330 eV in PBEsol and 570 eV in LAK. The conductance per area, G, is averaged over the electrons' energies at 300 K, with the atoms at rest, and is summed over 802 inequivalent k-points in r²SCAN, which the program refined. With G₁ and G₂ the perfect crystals' ballistic conductances, the specific resistance is 1/G − (1/G₁ + 1/G₂)/2, a formula that takes the arriving electrons' directions to be randomised. 1 fΩ m² is 10⁻¹⁵ Ω m². Those sizes and methods are of the cell with 2.79 guests per nm². The clean boundary has the same cutoffs, in its own repeat.", "structure_found_by": "The clean boundary is flat, ordered and at 0 K. 7,218 trials on interatomic potentials, ranked by the learned potential PET-MAD, proposed its forms, at the crystal's own composition. r²SCAN relaxed the best in a periodic bicrystal, whose boundaries are about 14 Å apart, and this is the lowest that ended soundly, or the simplest that ties with it. It was then set between two perfect crystals at r²SCAN's lattice, which were held at the offset of that bicrystal's grains, and r²SCAN relaxed the 20 Å between them again, in a slab with about 7 Å or more of each. At 1.4 guests per nm², a learned potential proposed the guest's sites, r²SCAN relaxed 6 of them, and the lowest sound one was taken. Each denser cell starts from that site in a smaller repeat, with no new search, so it needn't be the lowest form at its coverage, and whether it would form wasn't calculated. Every cell was relaxed as a bicrystal with guests at one of its two boundaries, whose grains could part and slide, and then between perfect crystals as the clean one was. The guests are an ordered array, and not a random one. The dilute guest had no moment over 0.1 μB, so no cell has spin.", "tests": "On 15 ordered grain boundaries in 11 conductors, 25 Å of each crystal in the slab changed the resistance by at most 0.5%. Relaxing a region about 10 Å thicker around each of those boundaries changed its resistance by at most 2%. As a second code, SIESTA with TBtrans repeated 200 of our smaller ordered boundaries in PBEsol, on the same structures and by the same formula. Of those, 95 had a guest, and 183 were drawn at random. It gave no result on 2 more. Our DFT code's whole resistance differed from SIESTA's by a median 1.3%, and by at most 20%. In seven null tests, in which the guest was the host's own atom in a shaken supercell, the resistance came within 1.5% of the clean boundary's, and our margin for a real change is twice that. Without the refined run, what the guests add in the main method moved by a median 0.2% of the clean boundary's resistance, and by at most 3%, in 51 cells of 19 cases. A null test at copper's coherent twin was then 3.6% off, so without that run the margin is 7% at a boundary that reflects under a tenth.", "lab_check": "We found no usable measurement of what a known amount of an impurity adds to a boundary's resistance. On elemental metals' clean boundaries this method missed its lab check, as in earlier studies, since real polycrystals resisted up to several times as much.", "the_dilute_site": {"about": "In r²SCAN, PBEsol and RPBE, on r²SCAN's structures, scaled to each method's lattice, at a fixed length and at 0 K. A negative energy favours the boundary over the guest's lowest such site in the bulk. In 20 tests, twice the area moved such an energy by about 0.04 eV on average (3 to 6% of the mean size), and by 0.2 eV at most. The lab check above isn't of these energies.", "sort": "in place of Ti", "distance_from_the_boundary's_plane_A": 1.34, "segregation_energy_eV": {"r²SCAN": -1.73, "PBEsol": -1.64, "RPBE": -1.53}}, "by_coverage": [{"guests_per_nm2": 1.4, "guests'_spacing_along_their_rows_and_between_those_A": [8.3, 8.6], "doubts": ["Some of these results are doubtful; see the notes after them."], "results": {"r²SCAN": {"specific_resistance_fOhm_m2": 1.89, "conductance_per_fOhm_m2": 0.281, "perfect_crystal's_ballistic_conductance_per_fOhm_m2": 0.6, "percent_of_channels_reflected": 53.2, "program's_estimate_of_the_k_sum's_error_in_the_conductance_percent": 0.8}, "PBEsol": {"specific_resistance_fOhm_m2": 1.89, "conductance_per_fOhm_m2": 0.2814, "perfect_crystal's_ballistic_conductance_per_fOhm_m2": 0.6, "percent_of_channels_reflected": 53.1, "program's_estimate_of_the_k_sum's_error_in_the_conductance_percent": 0.8}, "LAK": {"specific_resistance_fOhm_m2": 1.87, "conductance_per_fOhm_m2": 0.2839, "perfect_crystal's_ballistic_conductance_per_fOhm_m2": 0.604, "percent_of_channels_reflected": 53.0, "program's_estimate_of_the_k_sum's_error_in_the_conductance_percent": 0.8}}, "clean_boundary's_specific_resistance_fOhm_m2": {"r²SCAN": 1.67, "PBEsol": 1.66, "LAK": 1.66}, "added_resistance_fOhm_m2": {"r²SCAN": 0.22, "PBEsol": 0.23, "LAK": 0.21}, "added_as_percent_of_the_clean": {"r²SCAN": 13, "PBEsol": 14, "LAK": 12}, "agreement": "All 3 methods with a value have it raise the resistance, by 12% to 14%.", "in_r²SCAN": {"guest's_neighbours_within_1.25_times_its_shortest_bonds_A": {"Si": [2.5, 2.5, 2.56, 2.64, 2.66, 2.7, 2.91, 2.99], "Ti": [3.1, 3.12]}, "widening_over_the_clean_boundary_A": 0.03, "grains'_slide_from_the_start_A": 0.11, "largest_change_in_a_distance_under_3.5_A_from_the_start_A": 0.06, "guest's_Bader_charge_e": 0.12}, "notes_on_the_results": {"doubts": ["In r²SCAN and PBEsol and LAK this cell or the clean one lacks the second, refined self-consistent run, so their difference is less sure."]}}, {"guests_per_nm2": 2.79, "guests'_spacing_along_their_rows_and_between_those_A": [4.8, 7.5], "doubts": ["Some of these results are doubtful; see the notes after them."], "results": {"r²SCAN": {"specific_resistance_fOhm_m2": 1.89, "conductance_per_fOhm_m2": 0.2814, "perfect_crystal's_ballistic_conductance_per_fOhm_m2": 0.6, "percent_of_channels_reflected": 53.1, "program's_estimate_of_the_k_sum's_error_in_the_conductance_percent": 0.7}, "PBEsol": {"specific_resistance_fOhm_m2": 1.89, "conductance_per_fOhm_m2": 0.2807, "perfect_crystal's_ballistic_conductance_per_fOhm_m2": 0.6, "percent_of_channels_reflected": 53.2, "program's_estimate_of_the_k_sum's_error_in_the_conductance_percent": 0.7}, "LAK": {"specific_resistance_fOhm_m2": 1.87, "conductance_per_fOhm_m2": 0.2838, "perfect_crystal's_ballistic_conductance_per_fOhm_m2": 0.604, "percent_of_channels_reflected": 53.0, "program's_estimate_of_the_k_sum's_error_in_the_conductance_percent": 0.7}}, "clean_boundary's_specific_resistance_fOhm_m2": {"r²SCAN": 1.67, "PBEsol": 1.66, "LAK": 1.66}, "added_resistance_fOhm_m2": {"r²SCAN": 0.21, "PBEsol": 0.24, "LAK": 0.21}, "added_as_percent_of_the_clean": {"r²SCAN": 13, "PBEsol": 14, "LAK": 12}, "agreement": "All 3 methods with a value have it raise the resistance, by 12% to 14%.", "in_r²SCAN": {"guest's_neighbours_within_1.25_times_its_shortest_bonds_A": {"Si": [2.48, 2.49, 2.6, 2.61, 2.63, 2.64, 2.74, 3.05], "Ti": [3.11]}, "widening_over_the_clean_boundary_A": 0.04, "grains'_slide_from_the_start_A": 0.31, "largest_change_in_a_distance_under_3.5_A_from_the_start_A": 0.18, "guest's_Bader_charge_e": 0.1}, "notes_on_the_results": {"doubts": ["In r²SCAN and PBEsol and LAK this cell or the clean one lacks the second, refined self-consistent run, so their difference is less sure."]}}], "the_boundary": {"about": "In r²SCAN, for the clean boundary in the periodic bicrystal. A bond joins unlike atoms within 3.47 Å. An atom is disturbed if its neighbours lie, as a root mean square, over a tenth of the shortest bond from their places in either grain.", "lattice_constants_A": [4.779, 8.228, 8.521], "energy_J_m2": 1.369, "excess_volume_A3_per_A2": 0.21, "repeat's_area_A2": 35.8, "the_boundary's_plane_is": "no mirror or glide plane", "disturbed_atoms_per_nm2": 33.5, "net_bonds_missing_per_nm2": 5.6, "shortest_distances_A": {"bicrystal": {"Si–Si": 2.27, "Si–Ti": 2.44, "Ti–Ti": 3.12}, "bulk": {"Si–Si": 2.52, "Si–Ti": 2.55, "Ti–Ti": 3.19}}}, "structure_at_2.79_guests_per_nm2": {"guest's_place_among_the_atoms_between_counted_from_0": 23, "repeat_in_the_plane_A": [[4.7576, 0.0, 0.0], [-1.1574, 7.5218, 0.0]], "lower_crystal": {"fills_the_heights_below_A": 4.0, "vectors_A": [[-4.7576, 0.0, 0.0], [1.1574, -7.5218, 0.0], [-2.3574, 3.4055, 2.3408]], "atoms_A": [["Ti", 4.755, 3.453, 8.975], ["Ti", 5.934, 2.957, 6.049], ["Si", 8.269, 1.908, 2.742], ["Si", 5.956, 3.015, 3.503], ["Si", 8.335, 1.808, 5.259], ["Si", 3.533, 4.107, 6.839]]}, "atoms_between_A": [["Ti", 3.557, 4.165, 4.292], ["Si", 1.134, 0.699, 4.497], ["Si", 1.154, 5.314, 5.077], ["Si", 3.576, 1.806, 5.248], ["Si", 3.605, 6.421, 5.839], ["Ti", 1.177, 2.961, 6.046], ["Ti", 2.363, 0.046, 6.632], ["Si", 3.533, 4.115, 6.839], ["Si", -0.046, 1.192, 7.408], ["Si", 1.22, 5.209, 7.595], ["Si", 2.415, 2.303, 8.164], ["Ti", 3.568, 6.367, 8.388], ["Ti", 0.0, 3.444, 8.98], ["Si", 2.334, 0.012, 9.18], ["Si", 2.362, 4.6, 9.784], ["Si", 0.042, 1.051, 9.942], ["Si", 0.101, 5.672, 10.413], ["Ti", 2.374, 2.238, 10.706], ["Ti", 2.393, 6.803, 11.367], ["Si", -0.022, 3.332, 11.481], ["Si", 1.162, 0.491, 12.152], ["Si", 2.452, 4.386, 12.357], ["Si", 3.665, 1.512, 12.675], ["Zn", 0.006, 5.507, 12.899], ["Ti", 1.148, 2.7, 13.756], ["Si", 2.631, 6.71, 13.876], ["Si", 3.402, 1.731, 14.916], ["Si", 1.117, 5.093, 15.074], ["Si", 1.087, 0.612, 15.403], ["Ti", 3.494, 4.153, 15.597], ["Ti", 2.339, 7.02, 16.286], ["Si", 1.115, 2.901, 16.419], ["Si", -0.074, 5.885, 17.043], ["Si", 3.435, 1.846, 17.316], ["Si", 2.27, 4.731, 17.782], ["Ti", 1.079, 0.724, 17.998], ["Ti", -0.079, 3.623, 18.585], ["Si", 2.343, 7.066, 18.809], ["Si", 2.29, 2.472, 19.415], ["Si", -0.122, 5.968, 19.573], ["Si", -0.14, 1.364, 20.148], ["Ti", 2.281, 4.83, 20.344], ["Ti", 2.263, 0.212, 20.935], ["Si", -0.075, 3.675, 21.137], ["Si", 3.507, 6.582, 21.73], ["Si", 2.239, 2.569, 21.91], ["Si", 1.061, 5.473, 22.484], ["Ti", -0.118, 1.42, 22.686], ["Ti", 3.463, 4.329, 23.276], ["Si", 2.284, 0.271, 23.481], ["Si", 1.101, 3.18, 24.071], ["Si", 3.438, 6.687, 24.241]], "upper_crystal": {"fills_the_heights_above_A": 24.534, "vectors_A": [[4.7576, 0.0, 0.0], [-1.1574, 7.5218, 0.0], [2.3574, -3.4055, 2.3408]], "atoms_A": [["Ti", -1.296, 4.329, 23.275], ["Ti", -2.475, 4.825, 20.349], ["Si", -4.81, 5.874, 17.043], ["Si", -2.497, 4.767, 17.804], ["Si", -4.876, 5.974, 19.559], ["Si", -0.074, 3.675, 21.139]]}}, "run_times": ["r²SCAN relaxation between two leads, in our DFT code (88 atoms): 13 s on one H200.", "r²SCAN relaxation of a bicrystal and its third vector, in our DFT code (144 atoms): 15 s on one H100.", "r²SCAN relaxation of a bicrystal and its third vector, in our DFT code (144 atoms): 223 s on 32 vCPUs (AMD EPYC 9755).", "r²SCAN relaxation between two leads, in our DFT code, 2 runs (88 to 176 atoms): 105 to 164 s each on 32 vCPUs (AMD EPYC, Intel Xeon).", "r²SCAN transmission in our DFT code, 2 runs (128 to 256 atoms): 92 to 205 s each on one H100.", "PBEsol transmission in our DFT code, 2 runs (128 to 256 atoms): 87 to 296 s each on one H100.", "LAK transmission in our DFT code, 2 runs (128 to 256 atoms): 137 to 266 s each on one H100.", "r²SCAN transmission in our DFT code (128 atoms): 2,066 s on 32 vCPUs (AMD EPYC 9755).", "PBEsol transmission in our DFT code (128 atoms): 1,454 s on 32 vCPUs (AMD EPYC 9755).", "LAK transmission in our DFT code (128 atoms): 3,132 s on 32 vCPUs (Intel Xeon).", "r²SCAN relaxation of a bicrystal and its third vector, in our DFT code, 2 runs (72 atoms): 75 to 95 s each on 16 vCPUs (Intel Xeon, Intel Xeon 6975P-C)."]}